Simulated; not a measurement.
{"material": "Fm-3m TiC(100) on P-3m1 Ag₂F(01-11)", "family": "joints between two conductors", "design": {"substrate": "Ag2F", "film": "TiC", "fit": 1}, "method": "One abrupt interface between two stoichiometric slabs in vacuum, at 0 K, with the film strained to the substrate. Indices are on the axes of each space group's standard setting. Each crystal was relaxed beforehand in r²SCAN+rVV10 in VASP. The learned potential PET-MAD ranked its faces and endings, and with D3 chose the arrangement, and but for magnetic metals and some other magnets set the film's thinning and inner displacements and each slab's far face, which DFT holds as they are. r²SCAN+rVV10 in our DFT code (PAW, 480 eV, dipole correction) relaxed up to 6 Å on each side of the interface, and the same atoms of each slab alone, for up to three pairs of endings. The values are those of the pair with the highest work of separation less the cost of its two cuts, which is the potential's less what the bare slabs gain in DFT.", "check_against_measurements": {"summary": "The works were compared with published values for 30 pairs. The 6 pairs of solid elements, whose values rest on estimated surface energies, were 0.27 J/m² off (root mean square), but the 24 of a metal on a carbide, nitride or boride, mostly measured as liquid drops and then raised by 28% (the median by which the solid metals' calculated surface energies exceed their liquids' measured surface tensions), were 1.3 J/m² too high on average, and their differences hardly beat predicting none (1.15 against 1.26 J/m²). The work functions of 41 faces, nearly all of elements, were 0.31 eV off, and 0.11 eV too low on average. Works between other compounds, and the distance, are unchecked. About a fifth of the library was added after this comparison: most of its magnets, ordered alloys and semimetals, every crystal of over 24 atoms, and those with Pr, Nd or a noble gas.", "properties": {"work of separation": {"bar": "missed, with an error in a change of 1.18 J/m², against a bar of 0.45 and 1.44 for predicting no change", "least_change_taken_as_resolved": "1.45 J/m²"}, "contact potential": {"bar": "missed, with an error in a change of 0.41 eV, against a bar of 0.30 and 0.82 for predicting no change", "least_change_taken_as_resolved": "0.45 eV"}}}, "warnings": ["Nothing tests how far the two crystals would react in time, or whether this interface could be grown. Other faces, endings or oxygen contents can give very different values."], "substrate": {"formula": "Ag2F", "space_group": "P-3m1", "lattice_lengths_A": [2.97, 2.97, 5.714], "face": "(01-11)", "cells_in_the_ending": 1, "outer_planes_before_relaxing": "Ag₂F, Ag₂F at 2.4 Å", "on_the_relaxed_bare_face": "each element's outermost atom lies at a depth of 0.0 Å for F and 0.1 Å for Ag", "bare_work_function_eV": 4.71}, "film": {"formula": "TiC", "space_group": "Fm-3m", "lattice_lengths_A": [4.326, 4.326, 4.326], "face": "(100)", "cells_in_the_ending": 1, "outer_planes_before_relaxing": "TiC, TiC at 2.2 Å", "on_the_relaxed_bare_face": "each element's outermost atom lies at a depth of 0.0 Å for C and 0.1 Å for Ti", "note": "The lattice lengths are the unstrained crystal's, and the bare levels the strained film's.", "bare_work_function_eV": 4.55}, "fit": "4 cells of TiC(100) on 2 of Ag₂F(01-11), with [011] along [2-1-10], in 37.2 Å² and 78 atoms; the film is strained by +2.4% and −2.9% in the plane and +0.3% along its normal", "values": {"work_of_separation_J_per_m2": 1.93, "shortest_distance_across_A": 2.13, "contact_potential_eV": -0.16}, "standard_errors": {}, "definitions": {"work_of_separation_J_per_m2": "The energy to part the interface into two relaxed slabs, with the film still strained.", "shortest_distance_across_A": "The shortest distance between an atom of the substrate and one of the film.", "contact_potential_eV": "The film's work function less the substrate's, on the bare faces that join."}, "search": ["the learned potential PET-MAD, with D3's dispersion, relaxed 32 placings, and has a work of separation of 2.21 J/m² for this one", "Ag₂F ends, before relaxing and in one cell of its face, in Ag₂F, Ag₂F at 2.4 Å", "TiC ends, before relaxing and in one cell of its face, in TiC, TiC at 2.2 Å"], "other_endings": [], "bonding": "shortest distance across 2.13 Å (Ti–F, the film's atom first); contacts within 1.17 times their covalent radii and 0.7 Å of both atoms' shortest: Ti–F 5.4 per nm² at 2.13 Å, C–Ag 10.7 per nm² at 2.37–2.41 Å, Ti–Ag 10.7 per nm² at 2.88–2.89 Å", "structure": {"cell_A": [[2.97, 0.0, 0.0], [0.0, 12.532, 0.0], [0.0, 0.0, 35.84]], "symbols": "Ag F Ag Ag F Ag Ag F Ag Ag F Ag Ag F Ag Ag F Ag Ag F Ag Ag F Ag Ag F Ag Ag F Ag Ti C Ti C Ti C Ti C Ti C Ti C Ti C Ti C Ti C Ti C Ti C Ti C Ti C Ti C Ti C Ti C Ti C Ti C Ti C Ti C Ti C Ti C Ti C Ti C", "substrate_atoms": 30, "positions_from_the_learned_potential_A": [[1.49, 6.08, 6.74], [0.0, 4.15, 6.59], [1.48, 2.23, 6.81], [0.0, 5.1, 9.05], [1.49, 3.2, 9.14], [2.96, 1.24, 9.17], [1.48, 4.06, 11.4], [0.0, 2.11, 11.46], [1.48, 0.16, 11.52], [2.9, 3.01, 13.76], [1.31, 1.04, 13.9], [1.55, 5.38, 13.83], [1.21, 1.97, 16.11], [2.5, 0.07, 16.31], [0.26, 4.4, 16.14], [0.0, 12.35, 6.74], [1.49, 10.41, 6.59], [2.96, 8.5, 6.81], [1.49, 11.37, 9.05], [0.0, 9.47, 9.14], [1.48, 7.5, 9.17], [0.0, 10.33, 11.4], [1.48, 8.38, 11.46], [2.97, 6.43, 11.52], [1.54, 9.28, 13.76], [0.17, 7.3, 13.9], [2.88, 11.65, 13.83], [0.25, 8.24, 16.12], [1.92, 6.34, 16.31], [1.2, 10.67, 16.14], [0.72, 1.62, 29.15], [2.21, 3.18, 29.25], [2.21, 3.18, 27.06], [0.72, 1.62, 27.07], [0.72, 1.62, 24.91], [2.21, 3.18, 24.92], [2.21, 3.19, 22.76], [0.73, 1.62, 22.75], [0.74, 1.6, 20.61], [2.21, 3.18, 20.59], [2.21, 3.18, 18.55], [0.76, 1.63, 18.42], [0.72, 11.01, 29.15], [2.21, 0.05, 29.25], [2.21, 0.05, 27.06], [0.72, 11.01, 27.07], [0.72, 11.02, 24.91], [2.21, 0.05, 24.92], [2.22, 0.05, 22.76], [0.73, 11.02, 22.75], [0.74, 11.03, 20.61], [2.23, 0.05, 20.57], [2.25, 0.05, 18.41], [0.76, 11.0, 18.42], [0.72, 7.88, 29.15], [2.21, 9.45, 29.25], [2.21, 9.45, 27.06], [0.72, 7.88, 27.07], [0.72, 7.88, 24.91], [2.21, 9.45, 24.92], [2.21, 9.45, 22.76], [0.72, 7.88, 22.75], [0.71, 7.87, 20.61], [2.21, 9.45, 20.59], [2.21, 9.45, 18.55], [0.69, 7.9, 18.42], [0.72, 4.75, 29.15], [2.21, 6.32, 29.25], [2.21, 6.32, 27.06], [0.72, 4.75, 27.07], [0.72, 4.75, 24.91], [2.21, 6.31, 24.92], [2.2, 6.32, 22.76], [0.72, 4.75, 22.75], [0.71, 4.77, 20.6], [2.19, 6.32, 20.57], [2.17, 6.32, 18.41], [0.69, 4.74, 18.42]], "relaxed_positions_A": [[1.49, 6.08, 6.74], [0.0, 4.15, 6.59], [1.48, 2.23, 6.81], [0.0, 5.1, 9.05], [1.49, 3.2, 9.14], [2.96, 1.24, 9.17], [1.48, 4.06, 11.4], [0.0, 2.11, 11.46], [1.48, 0.16, 11.52], [2.92, 2.99, 13.76], [1.35, 1.01, 13.87], [1.55, 5.36, 13.84], [1.27, 2.0, 16.12], [2.52, 0.08, 16.34], [0.24, 4.41, 16.15], [0.0, 12.35, 6.74], [1.49, 10.41, 6.59], [2.96, 8.5, 6.81], [1.49, 11.37, 9.05], [0.0, 9.47, 9.14], [1.48, 7.5, 9.17], [0.0, 10.33, 11.4], [1.48, 8.38, 11.46], [2.97, 6.43, 11.52], [1.53, 9.26, 13.77], [0.12, 7.28, 13.87], [2.89, 11.63, 13.84], [0.19, 8.27, 16.12], [1.9, 6.35, 16.34], [1.22, 10.68, 16.15], [0.72, 1.62, 29.18], [2.21, 3.19, 29.28], [2.21, 3.19, 27.09], [0.72, 1.62, 27.11], [0.73, 1.62, 24.95], [2.21, 3.19, 24.95], [2.21, 3.19, 22.79], [0.73, 1.62, 22.78], [0.74, 1.61, 20.64], [2.21, 3.19, 20.62], [2.21, 3.19, 18.57], [0.76, 1.63, 18.45], [0.72, 11.02, 29.18], [2.21, 0.06, 29.28], [2.21, 0.06, 27.09], [0.72, 11.02, 27.11], [0.73, 11.02, 24.95], [2.21, 0.06, 24.95], [2.22, 0.06, 22.79], [0.73, 11.02, 22.78], [0.74, 11.04, 20.64], [2.23, 0.06, 20.61], [2.25, 0.06, 18.45], [0.76, 11.01, 18.45], [0.72, 7.89, 29.18], [2.21, 9.46, 29.28], [2.21, 9.46, 27.09], [0.72, 7.89, 27.11], [0.73, 7.89, 24.95], [2.21, 9.45, 24.95], [2.21, 9.46, 22.79], [0.72, 7.89, 22.78], [0.72, 7.87, 20.64], [2.21, 9.46, 20.62], [2.22, 9.45, 18.57], [0.7, 7.9, 18.45], [0.72, 4.76, 29.18], [2.21, 6.32, 29.28], [2.21, 6.32, 27.09], [0.72, 4.76, 27.11], [0.73, 4.76, 24.95], [2.21, 6.32, 24.95], [2.21, 6.32, 22.79], [0.72, 4.76, 22.78], [0.71, 4.77, 20.64], [2.19, 6.32, 20.61], [2.17, 6.32, 18.45], [0.69, 4.75, 18.45]], "largest_force_eV_per_A": 0.014}, "run_times": ["structure search with the learned potential PET-MAD and D3 (78 atoms): 111 s on 16 vCPUs (Intel Xeon).", "r²SCAN+rVV10 relaxation of a slab in our DFT code, 3 runs (30 to 78 atoms): 41 to 173 s each on 16 vCPUs (AMD EPYC, Intel Xeon).", "r²SCAN+rVV10 single point of a slab in our DFT code, 3 runs (30 to 78 atoms): 33 to 182 s each on 16 vCPUs (AMD EPYC, Intel Xeon)."]}